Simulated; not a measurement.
{"formula": "K2TeO3", "space_group": "P-3", "property": "point defect", "of": {"defect": "K on Te's site"}, "method": {"name": "r²SCAN supercell at one k-point, searched from several starting structures in PBEsol, corrected for its size, and set against HSE06's band edges", "program": "VASP 6.6.1, with our DFT code for the band edges and the permittivity, and pydefect 0.10.1 for the correction"}, "notes": ["Charges from +3 to −3 were calculated, in a supercell of 72 atoms whose images lie 10.9 Å apart. There, at one mean-value k-point, away from Γ, VASP relaxed 25 defect structures with PBEsol, and then, with r²SCAN, the best at each charge that the defect held. A relaxation stops, often at its first step in the second functional, once it is predicted to gain under 4 meV more in the first or 8 meV in the second, and that gain is counted. One that runs out of steps may have up to 50 meV left. The size correction (after Kumagai and Oba) uses a static permittivity of 5.6 to 7.1 by axis.", "The remaining notes are on the crystal's structure and ground state.", "The gap in r²SCAN is typically 20 to 30% too narrow, by our tests."], "caution": "Some of these results are doubtful; see the notes after them.", "structure": {"cell": {"a": 6.293, "c": 7.045}, "sites": [["K", "1a", 0, 0, 0], ["K", "1b", 0, 0, 0.5], ["K", "2d", "1/3", "2/3", 0.1211], ["Te", "2d", "1/3", "2/3", 0.6419], ["O", "6g", 0.1058, 0.3792, 0.7635]], "relaxed_in": "r²SCAN", "starting_structure": "a measured one from the Crystallography Open Database"}, "values": {"stable_charges": null, "transition_levels": null}, "ground_state": {"method": "r²SCAN", "program": "our DFT code", "energy_above_hull_meV_per_atom": 0, "magnetic_order": "none"}, "notes_on_the_results": {"notes": ["The band edges are HSE06's, by our DFT code, 4.8 eV apart. Aligned by the mean electrostatic potential, HSE06's valence-band top lies 0.59 eV below r²SCAN's, and its conduction-band bottom 0.28 eV above r²SCAN's, whose gap is 3.89 eV with the supercell's settings. These values leave out spin–orbit coupling, which hardly changes the ground state's gap. Unless it is said below, a deep level stays put while those edges move, so its depth changes by that edge's shift.", "The defect's levels aren't settled, since at a charge of 0 a run didn't finish or didn't settle.", "The study goes on without counting those runs of the defect, so none of the numbers below is settled. As the Fermi level rises through the gap, the defect's charge goes from +3 to +1, then 0, then −1, then −2, then −3. (+3/+1) lies 1.95 eV above the valence-band top and 2.80 eV below the conduction-band bottom. It takes more than one electron at once, but there the charge +2 lies 0.04 eV higher, so near that a negative U isn't shown. (+1/0) lies 2.19 eV above the valence-band top and 2.57 eV below the conduction-band bottom. (0/−1) lies 3.24 eV above the valence-band top and 1.51 eV below the conduction-band bottom. (−1/−2) isn't settled: it comes out 3.45 eV above the valence-band top and 1.31 eV below the conduction-band bottom, but would move towards the trapped hole's level by as much as that one is too deep. The crossing (−1/−3) doesn't depend on that, and lies 3.75 eV above the valence-band top. (−2/−3) lies 4.05 eV above the valence-band top and 0.71 eV below the conduction-band bottom: its hole traps itself on a pair of O that were 4.11 Å apart. That comes from the closed shell's own orbital, counted from the band edge, which avoids the self-interaction that spreads such a carrier. This level moves with that edge, so HSE06's shift is no part of its depth. In our tests a carrier that spreads this far over its neighbours came out 0.2 to 0.3 eV too deep in a cell of the usual size.", "At a charge of −3, it has 6 O at 2.61 to 2.78 Å and 2 K at 2.79 to 2.90 Å, where Te had 3 O at 1.86 Å, and lies 1.6 Å off the site, and one K atom has moved 2.1 Å towards the defect's site. At a charge of −1, it has 4 O at 2.53 to 3.00 Å and 1 K at 3.06 Å, where Te had 3 O at 1.86 Å, and lies 0.8 Å off the site, and 2 O atoms have moved 1.3 to 1.7 Å off their sites, and two O have formed a bond of 1.51 Å. At a charge of 0, with one unpaired electron and 88% of the atoms' spin on two O and one Te, it has 3 O at 2.51 to 2.62 Å, where Te had 3 O at 1.86 Å, and lies 0.9 Å off the site, and one O atom has moved 1.9 Å off its site, and two O have formed a bond of 1.51 Å. At a charge of +1, it has 3 O at 2.41 to 2.77 Å, where Te had 3 O at 1.86 Å, and lies 0.7 Å off the site, and 2 O atoms have moved 2.1 to 2.2 Å off their sites. At a charge of +3, it has 6 O at 2.71 to 3.14 Å, where Te had 3 O at 1.86 Å, and lies 0.7 Å off the site, and 3 O atoms have moved 2.0 Å off their sites. At a charge of −2 the defect has the trapped hole. It is shared by two O, which close from 4.11 to 3.89 Å and hold 30% of its orbital each.", "Formation energy, not settled: 3.35 eV with the Fermi level in mid-gap (−2.75 eV at the valence-band top and −0.18 eV at the conduction-band bottom), under the conditions of growth that favour the defect most, with chemical potentials, counted from the elements at 0 K, of −1.05 eV for K and −1.57 eV for Te, in equilibrium with solid K₄TeO₅ from OQMD. Under the conditions that favour it least, it costs 2.74 eV more. Where the energy is below zero, the defect would form until it had moved the Fermi level.", "At a charge of +1 the defect can capture an electron from the conduction-band bottom, which frees 2.57 eV. Its luminescence isn't settled, since its levels aren't, so these numbers are only for information. The atoms then rearrange, by 15.0 amu^½ Å in mass-weighted distance, and give 1.58 eV to phonons, so the emission peaks at 0.99 eV. Of that relaxation, 0.30 eV is the correction for the cell's size, mostly for the ions' polarisation beyond it. The motion and its forces are only those within the cell. An atom moves by 1.5 Å or more, so that distance is too long if a like site lies nearer. By the forces that set off that motion, the phonons' mean energy is 36 meV, and so the Huang–Rhys factor is 44. That makes the band 0.56 eV wide at half its height in the cold, and 0.72 eV at 300 K. The two states' parabolas cross 0.15 eV up, which is the classical barrier to capture without light. Any error in HSE06's gap passes into these energies.", "At a charge of 0 at least one starting structure didn't settle, or rearranged the whole cell, and is left out. The spin isn't settled, since with two unpaired electrons the charge of +1 lies only about 0.10 eV higher than with none.", "Each charge's spin was chosen at a k-point that splits degenerate levels, and in PBEsol unless another came close there, so a higher one may be the true one. This K has no valence electron left to give once the defect's charge is −3, so at −1, +1 and +3 the further holes are on the host's atoms. Only the nearest neighbours are listed, so longer bonds may be left out.", "Another form of this crystal is 3 meV per atom lower, so this one may be unstable to a distortion that this supercell can't hold."], "on_the_method": {"known_error": "This sort of defect wasn't checked systematically, but donors' levels deeper than 0.1 eV were 0.4 eV from measured ones on average, and anion vacancies' 0.6 eV; formation energies were 0.5 eV off for Schottky and Frenkel pairs, nearly all in halides, and a like calculation of neutral oxygen vacancies was 0.8 eV off."}}, "run_times": {"this_property": ["Our DFT code, r²SCAN single point (12 atoms, 4×4×4 k-mesh): 8 s on 4 vCPUs (AMD EPYC).", "Our DFT code, HSE06 single point with band energies (12 atoms, 3×3×3 k-mesh, bands at 3 k-points): 43 s on 16 vCPUs (AMD EPYC).", "Our DFT code, r²SCAN single point with band energies (12 atoms, 81 k-points, bands at 4 k-points): 9 s on 4 vCPUs (AMD EPYC).", "Our DFT code, r²SCAN DFPT Γ-point phonons, permittivity and Born charges with their ground state (12 atoms, 4×4×4 k-mesh, further k-points of its own for the field's response): 24 s on 16 vCPUs (AMD EPYC).", "pydefect, finite-size charge corrections, 33 runs: 2 to 4 s each on 4 vCPUs, summing to 81 s.", "Its runs, timed or not, include those on the perfect crystal, and any on an element, but not those behind its hull of competing phases."]}}